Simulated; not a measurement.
{"material": "amorphous Si₀.₇Hf₀.₃O₁.₇₁N₀.₁₉ on GaN", "family": "amorphous insulators on GaN and silicon carbide", "design": {"channel": "GaN", "host": "Si", "guest": "Hf", "share": 0.3, "nitrogen": 0.1}, "what": "one periodic stack of amorphous Si₀.₇Hf₀.₃O₁.₇₁N₀.₁₉ and GaN(0001), with two interfaces", "formula": "Ga120Hf12H18N128O77Si28", "method": "Quenched from the melt with the learned potential PET-MAD, and partly relaxed in r²SCAN with the channel's inner planes held. The barriers use this stack's line-up, HSE06 edges for the channel, and dielectric-dependent PBE0 edges for the vibrating glass. The channel is two mirrored halves, whose backs are capped with hydrogen and face each other across a gap.", "check_against_measurements": {"summary": "Barriers for holes were compared with 18 photoemission values from three groups, mostly of simple oxides on GaN. A change of insulator within one group's values was 0.63 eV off, against 1.03 eV for predicting no change, but among the metal oxides alone it was hardly better than predicting no change. Barriers for electrons failed the same check (1.6 eV off, no better than no change), and oxynitrides, the interface's own dipole and the other properties are unchecked.", "properties": {"barrier for holes": {"bar": "missed, with an error in a change of 0.63 eV, where 0.5 was allowed and predicting no change gives 1.03", "least_change_taken_as_resolved": "0.65 eV"}}, "failed": {"barrier for electrons": "an error in a change of 1.63 eV, against a bar of 0.50 and 1.60 for predicting no change"}}, "known_limit": "Against 12 measured cases on GaN and SiC, ten of this method's conduction edges were within about 0.8 eV, as often high as low. MgO's was about 3 eV too low, and that of an oxide of Al and Ti 1.5 eV too high. So a change in the barrier for electrons between insulators was no better than predicting none.", "caveats": ["By our own rule, a cell is partly crystallised if its cations' strongest Bragg peak is over half a perfect crystal's. Glassy ones have 0.15 to 0.4 of it, and some lie between.", "The hybrid's gaps of these glasses can miss those of real films by about 2 eV either way. Silica's is 9.9 eV against a measured 8.9 (Afanas'ev and Stesmans, 2000), and MgO's barriers on GaN are 2.3 eV for holes and 0.1 for electrons, against a measured 1.2 and 2.8 (Supardan and colleagues, 2019)."], "against_photoemission": "This very pair wasn't compared. In the check's SiO₂ on GaN, the barrier for holes is within 0.1 eV of the median of 2 series of measurements (whose values span 1.2 eV). Nitrogen moves the valence edge, and this design may miss by another amount.", "quench_ps": 13.8, "partly_crystallised": false, "strongest_bragg_peak_of_the_cations": 0.307, "barriers_ev": {"electrons": 3.183, "holes": 1.252}, "r2scan_gap_at_one_k_point_ev": 2.086, "largest_force_left_ev_angstrom": 0.104, "structure_from_learned_potential": {"lattice_angstrom": [[9.567, 5.524, 0.0], [-9.567, 5.524, 0.0], [0.0, 0.0, 46.546]], "sites_fractional": [["Ga", 0.0012, 0.5015, 0.5975], ["Ga", 0.1694, 0.8456, 0.6051], ["Ga", 0.0024, 0.0073, 0.6047], ["Ga", 0.177, 0.3412, 0.6007], ["Ga", 0.3424, 0.6728, 0.6024], ["Ga", 0.3433, 0.1694, 0.601], ["Ga", 0.5017, 0.499, 0.5986], ["Ga", 0.6713, 0.8323, 0.5999], ["Ga", 0.49, 0.9908, 0.6024], ["Ga", 0.6617, 0.3341, 0.606], ["Ga", 0.8281, 0.6672, 0.6073], ["Ga", 0.8387, 0.1733, 0.6054], ["N", 0.1691, 0.6725, 0.5919], ["N", 0.3312, 0.9978, 0.5868], ["N", 0.1722, 0.1694, 0.5896], ["N", 0.3368, 0.5071, 0.5867], ["N", 0.5063, 0.8343, 0.5872], ["N", 0.5051, 0.3336, 0.5869], ["N", 0.671, 0.6645, 0.5873], ["N", 0.837, 0.008, 0.5896], ["N", 0.6646, 0.1652, 0.5927], ["N", 0.8339, 0.502, 0.5908], ["N", 0.9948, 0.8336, 0.5911], ["N", 0.005, 0.3368, 0.5885], ["Ga", 0.1685, 0.6694, 0.5473], ["Ga", 0.3328, 0.9992, 0.5462], ["Ga", 0.1672, 0.1659, 0.5473], ["Ga", 0.3339, 0.5012, 0.5459], ["Ga", 0.501, 0.8336, 0.5462], ["Ga", 0.5008, 0.3327, 0.5461], ["Ga", 0.6682, 0.6665, 0.5464], ["Ga", 0.8345, 0.0017, 0.5475], ["Ga", 0.6662, 0.1666, 0.5487], ["Ga", 0.8311, 0.5008, 0.5476], ["Ga", 0.9984, 0.8328, 0.5486], ["Ga", 0.0002, 0.3323, 0.5463], ["N", 0.0, 0.5, 0.5332], ["N", 0.1667, 0.8333, 0.5332], ["N", 0.0, 0.0, 0.5332], ["N", 0.1667, 0.3333, 0.5332], ["N", 0.3333, 0.6667, 0.5332], ["N", 0.3333, 0.1667, 0.5332], ["N", 0.5, 0.5, 0.5332], ["N", 0.6667, 0.8333, 0.5332], ["N", 0.5, 0.0, 0.5332], ["N", 0.6667, 0.3333, 0.5332], ["N", 0.8333, 0.6667, 0.5332], ["N", 0.8333, 0.1667, 0.5332], ["Ga", 0.0, 0.5, 0.4912], ["Ga", 0.1667, 0.8333, 0.4912], ["Ga", 0.0, 0.0, 0.4912], ["Ga", 0.1667, 0.3333, 0.4912], ["Ga", 0.3333, 0.6667, 0.4912], ["Ga", 0.3333, 0.1667, 0.4912], ["Ga", 0.5, 0.5, 0.4912], ["Ga", 0.6667, 0.8333, 0.4912], ["Ga", 0.5, 0.0, 0.4912], ["Ga", 0.6667, 0.3333, 0.4912], ["Ga", 0.8333, 0.6667, 0.4912], ["Ga", 0.8333, 0.1667, 0.4912], ["N", 0.1667, 0.6667, 0.4774], ["N", 0.3333, 1.0, 0.4774], ["N", 0.1667, 0.1667, 0.4774], ["N", 0.3333, 0.5, 0.4774], ["N", 0.5, 0.8333, 0.4774], ["N", 0.5, 0.3333, 0.4774], ["N", 0.6667, 0.6667, 0.4774], ["N", 0.8333, 1.0, 0.4774], ["N", 0.6667, 0.1667, 0.4774], ["N", 0.8333, 0.5, 0.4774], ["N", 0.0, 0.8333, 0.4774], ["N", 1.0, 0.3333, 0.4774], ["Ga", 0.1667, 0.6667, 0.4354], ["Ga", 0.3333, 1.0, 0.4354], ["Ga", 0.1667, 0.1667, 0.4354], ["Ga", 0.3333, 0.5, 0.4354], ["Ga", 0.5, 0.8333, 0.4354], ["Ga", 0.5, 0.3333, 0.4354], ["Ga", 0.6667, 0.6667, 0.4354], ["Ga", 0.8333, 1.0, 0.4354], ["Ga", 0.6667, 0.1667, 0.4354], ["Ga", 0.8333, 0.5, 0.4354], ["Ga", 0.0, 0.8333, 0.4354], ["Ga", 1.0, 0.3333, 0.4354], ["N", 0.0, 0.5, 0.4216], ["N", 0.1667, 0.8333, 0.4216], ["N", 0.0, 0.0, 0.4216], ["N", 0.1667, 0.3333, 0.4216], ["N", 0.3333, 0.6667, 0.4216], ["N", 0.3333, 0.1667, 0.4216], ["N", 0.5, 0.5, 0.4216], ["N", 0.6667, 0.8333, 0.4216], ["N", 0.5, 0.0, 0.4216], ["N", 0.6667, 0.3333, 0.4216], ["N", 0.8333, 0.6667, 0.4216], ["N", 0.8333, 0.1667, 0.4216], ["Ga", 0.0, 0.5, 0.3796], ["Ga", 0.1667, 0.8333, 0.3796], ["Ga", 0.0, 0.0, 0.3796], ["Ga", 0.1667, 0.3333, 0.3796], ["Ga", 0.3333, 0.6667, 0.3796], ["Ga", 0.3333, 0.1667, 0.3796], ["Ga", 0.5, 0.5, 0.3796], ["Ga", 0.6667, 0.8333, 0.3796], ["Ga", 0.5, 0.0, 0.3796], ["Ga", 0.6667, 0.3333, 0.3796], ["Ga", 0.8333, 0.6667, 0.3796], ["Ga", 0.8333, 0.1667, 0.3796], ["N", 0.1667, 0.6667, 0.3659], ["N", 0.3333, 1.0, 0.3659], ["N", 0.1667, 0.1667, 0.3659], ["N", 0.3333, 0.5, 0.3659], ["N", 0.5, 0.8333, 0.3659], ["N", 0.5, 0.3333, 0.3659], ["N", 0.6667, 0.6667, 0.3659], ["N", 0.8333, 1.0, 0.3659], ["N", 0.6667, 0.1667, 0.3659], ["N", 0.8333, 0.5, 0.3659], ["N", 0.0, 0.8333, 0.3659], ["N", 1.0, 0.3333, 0.3659], ["H", 0.3333, 1.0, 0.3439], ["H", 0.1667, 0.1667, 0.3439], ["H", 0.3333, 0.5, 0.3439], ["H", 0.5, 0.8333, 0.3439], ["H", 0.6667, 0.6667, 0.3439], ["H", 0.6667, 0.1667, 0.3439], ["H", 0.8333, 0.5, 0.3439], ["H", 0.0, 0.8333, 0.3439], ["H", 1.0, 0.3333, 0.3439], ["Ga", 0.9961, 0.4964, 0.998], ["Ga", 0.1554, 0.8311, 0.9988], ["Ga", 0.9948, 0.9981, 0.9992], ["Ga", 0.1616, 0.3388, 0.9985], ["Ga", 0.3352, 0.6841, 0.0023], ["Ga", 0.3303, 0.1755, 0.9961], ["Ga", 0.4954, 0.502, 0.0025], ["Ga", 0.6628, 0.8301, 0.0056], ["Ga", 0.4869, 0.9884, 0.0021], ["Ga", 0.665, 0.3327, 0.9981], ["Ga", 0.8224, 0.6605, 0.0004], ["Ga", 0.8225, 0.1617, 0.0008], ["N", 0.1596, 0.666, 0.0134], ["N", 0.3247, 0.0046, 0.0121], ["N", 0.161, 0.1684, 0.0118], ["N", 0.3306, 0.5082, 0.0134], ["N", 0.5025, 0.8355, 0.018], ["N", 0.4987, 0.3355, 0.0129], ["N", 0.6607, 0.6618, 0.0163], ["N", 0.8325, 0.9988, 0.0146], ["N", 0.6544, 0.1615, 0.0133], ["N", 0.8318, 0.4982, 0.013], ["N", 0.9912, 0.8312, 0.0134], ["N", 0.9921, 0.329, 0.0133], ["Ga", 0.1648, 0.6662, 0.0556], ["Ga", 0.3316, 0.0013, 0.0549], ["Ga", 0.1663, 0.1669, 0.0547], ["Ga", 0.3329, 0.5011, 0.0558], ["Ga", 0.5, 0.8336, 0.0583], ["Ga", 0.5001, 0.3327, 0.0552], ["Ga", 0.6663, 0.6653, 0.0573], ["Ga", 0.8348, 0.0008, 0.0564], ["Ga", 0.665, 0.1662, 0.0555], ["Ga", 0.8335, 0.4994, 0.0551], ["Ga", 0.9991, 0.8333, 0.0555], ["Ga", 0.9995, 0.3332, 0.0553], ["N", 0.0, 0.5, 0.0695], ["N", 0.1667, 0.8333, 0.0695], ["N", 0.0, 0.0, 0.0695], ["N", 0.1667, 0.3333, 0.0695], ["N", 0.3333, 0.6667, 0.0695], ["N", 0.3333, 0.1667, 0.0695], ["N", 0.5, 0.5, 0.0695], ["N", 0.6667, 0.8333, 0.0695], ["N", 0.5, 0.0, 0.0695], ["N", 0.6667, 0.3333, 0.0695], ["N", 0.8333, 0.6667, 0.0695], ["N", 0.8333, 0.1667, 0.0695], ["Ga", 0.0, 0.5, 0.1116], ["Ga", 0.1667, 0.8333, 0.1116], ["Ga", 0.0, 0.0, 0.1116], ["Ga", 0.1667, 0.3333, 0.1116], ["Ga", 0.3333, 0.6667, 0.1116], ["Ga", 0.3333, 0.1667, 0.1116], ["Ga", 0.5, 0.5, 0.1116], ["Ga", 0.6667, 0.8333, 0.1116], ["Ga", 0.5, 0.0, 0.1116], ["Ga", 0.6667, 0.3333, 0.1116], ["Ga", 0.8333, 0.6667, 0.1116], ["Ga", 0.8333, 0.1667, 0.1116], ["N", 0.1667, 0.6667, 0.1253], ["N", 0.3333, 1.0, 0.1253], ["N", 0.1667, 0.1667, 0.1253], ["N", 0.3333, 0.5, 0.1253], ["N", 0.5, 0.8333, 0.1253], ["N", 0.5, 0.3333, 0.1253], ["N", 0.6667, 0.6667, 0.1253], ["N", 0.8333, 1.0, 0.1253], ["N", 0.6667, 0.1667, 0.1253], ["N", 0.8333, 0.5, 0.1253], ["N", 0.0, 0.8333, 0.1253], ["N", 1.0, 0.3333, 0.1253], ["Ga", 0.1667, 0.6667, 0.1674], ["Ga", 0.3333, 1.0, 0.1674], ["Ga", 0.1667, 0.1667, 0.1674], ["Ga", 0.3333, 0.5, 0.1674], ["Ga", 0.5, 0.8333, 0.1674], ["Ga", 0.5, 0.3333, 0.1674], ["Ga", 0.6667, 0.6667, 0.1674], ["Ga", 0.8333, 1.0, 0.1674], ["Ga", 0.6667, 0.1667, 0.1674], ["Ga", 0.8333, 0.5, 0.1674], ["Ga", 0.0, 0.8333, 0.1674], ["Ga", 1.0, 0.3333, 0.1674], ["N", 0.0, 0.5, 0.1811], ["N", 0.1667, 0.8333, 0.1811], ["N", 0.0, 0.0, 0.1811], ["N", 0.1667, 0.3333, 0.1811], ["N", 0.3333, 0.6667, 0.1811], ["N", 0.3333, 0.1667, 0.1811], ["N", 0.5, 0.5, 0.1811], ["N", 0.6667, 0.8333, 0.1811], ["N", 0.5, 0.0, 0.1811], ["N", 0.6667, 0.3333, 0.1811], ["N", 0.8333, 0.6667, 0.1811], ["N", 0.8333, 0.1667, 0.1811], ["Ga", 0.0, 0.5, 0.2232], ["Ga", 0.1667, 0.8333, 0.2232], ["Ga", 0.0, 0.0, 0.2232], ["Ga", 0.1667, 0.3333, 0.2232], ["Ga", 0.3333, 0.6667, 0.2232], ["Ga", 0.3333, 0.1667, 0.2232], ["Ga", 0.5, 0.5, 0.2232], ["Ga", 0.6667, 0.8333, 0.2232], ["Ga", 0.5, 0.0, 0.2232], ["Ga", 0.6667, 0.3333, 0.2232], ["Ga", 0.8333, 0.6667, 0.2232], ["Ga", 0.8333, 0.1667, 0.2232], ["N", 0.1667, 0.6667, 0.2369], ["N", 0.3333, 1.0, 0.2369], ["N", 0.1667, 0.1667, 0.2369], ["N", 0.3333, 0.5, 0.2369], ["N", 0.5, 0.8333, 0.2369], ["N", 0.5, 0.3333, 0.2369], ["N", 0.6667, 0.6667, 0.2369], ["N", 0.8333, 1.0, 0.2369], ["N", 0.6667, 0.1667, 0.2369], ["N", 0.8333, 0.5, 0.2369], ["N", 0.0, 0.8333, 0.2369], ["N", 1.0, 0.3333, 0.2369], ["H", 0.3333, 1.0, 0.2589], ["H", 0.1667, 0.1667, 0.2589], ["H", 0.3333, 0.5, 0.2589], ["H", 0.5, 0.8333, 0.2589], ["H", 0.6667, 0.6667, 0.2589], ["H", 0.6667, 0.1667, 0.2589], ["H", 0.8333, 0.5, 0.2589], ["H", 0.0, 0.8333, 0.2589], ["H", 1.0, 0.3333, 0.2589], ["O", 0.6829, 0.4356, 0.8556], ["N", 0.1964, 0.3864, 0.9592], ["O", 0.6416, 0.3618, 0.7486], ["N", 0.8048, 0.6582, 0.6499], ["Si", 0.3871, 0.1702, 0.9293], ["O", 0.0638, 0.3884, 0.8063], ["Si", 0.3962, 0.7867, 0.6605], ["Si", 0.8878, 0.3074, 0.6725], ["O", 0.0487, 0.7842, 0.7867], ["O", 0.3944, 0.9786, 0.8758], ["O", 0.7424, 0.2521, 0.908], ["O", 0.9071, 0.4632, 0.6662], ["O", 0.8111, 0.048, 0.9032], ["O", 0.2766, 0.1239, 0.9027], ["Si", 0.8548, 0.2097, 0.8969], ["O", 0.1878, 0.5407, 0.9152], ["Si", 0.3829, 0.4986, 0.657], ["Si", 0.5431, 0.2602, 0.7739], ["O", 0.7946, 0.9941, 0.7368], ["O", 0.9951, 0.0434, 0.6437], ["O", 0.4394, 0.4209, 0.8435], ["O", 0.6661, 0.7998, 0.6376], ["O", 0.0551, 0.1411, 0.758], ["Hf", 0.998, 0.93, 0.8585], ["Si", 0.3352, 0.3814, 0.9452], ["O", 0.9794, 0.8916, 0.7403], ["O", 0.7813, 0.1086, 0.9635], ["Si", 0.3945, 0.8418, 0.8876], ["Hf", 0.8583, 0.5835, 0.8751], ["Si", 0.9255, 0.7716, 0.7652], ["O", 0.4993, 0.639, 0.869], ["O", 0.8533, 0.6212, 0.7488], ["O", 0.7489, 0.1919, 0.6894], ["Si", 0.7765, 0.4968, 0.6649], ["O", 0.9987, 0.0659, 0.7019], ["O", 0.5531, 0.8713, 0.8874], ["Si", 0.7094, 0.5122, 0.7325], ["O", 0.0114, 0.55, 0.8776], ["O", 0.8991, 0.2334, 0.6426], ["Hf", 0.0262, 0.2372, 0.836], ["Si", 0.5426, 0.3528, 0.8375], ["O", 0.6886, 0.3316, 0.9598], ["N", 0.1375, 0.824, 0.9573], ["O", 0.4219, 0.7119, 0.7333], ["O", 0.4027, 0.0449, 0.944], ["O", 0.6507, 0.966, 0.8048], ["O", 0.533, 0.2878, 0.9147], ["O", 0.3114, 0.423, 0.7545], ["Hf", 0.787, 0.9681, 0.941], ["O", 0.5404, 0.8713, 0.677], ["O", 0.3835, 0.8387, 0.9729], ["O", 0.3778, 0.1985, 0.7685], ["O", 0.3045, 0.4143, 0.6874], ["Si", 0.3497, 0.0225, 0.8464], ["O", 0.3387, 0.3922, 0.9104], ["Hf", 0.9577, 0.7913, 0.9382], ["O", 0.8787, 0.2269, 0.8627], ["Si", 0.9522, 0.0231, 0.7358], ["Si", 0.3042, 0.8757, 0.9473], ["N", 0.1759, 0.928, 0.8386], ["O", 0.4785, 0.4655, 0.6365], ["O", 0.0089, 0.4775, 0.9592], ["Si", 0.4634, 0.5807, 0.8364], ["O", 0.9579, 0.9639, 0.9562], ["O", 0.5265, 0.9827, 0.7298], ["O", 0.3847, 0.8703, 0.6329], ["Si", 0.6864, 0.7146, 0.6631], ["O", 0.1343, 0.6512, 0.8213], ["O", 0.3262, 0.8108, 0.9189], ["O", 0.3387, 0.9784, 0.6843], ["O", 0.2574, 0.7207, 0.6805], ["N", 0.341, 0.2387, 0.9572], ["N", 0.7849, 0.6619, 0.9609], ["O", 0.4147, 0.1975, 0.8506], ["O", 0.9352, 0.7209, 0.8387], ["O", 0.4917, 0.5248, 0.9578], ["O", 0.7608, 0.8348, 0.8607], ["O", 0.1541, 0.9143, 0.6414], ["O", 0.9365, 0.0149, 0.8264], ["Si", 0.1748, 0.5251, 0.8246], ["O", 0.8192, 0.801, 0.7833], ["Hf", 0.7421, 0.858, 0.8142], ["O", 0.5747, 0.346, 0.8045], ["O", 0.9591, 0.7932, 0.8942], ["Hf", 0.4219, 0.5419, 0.723], ["Hf", 0.9875, 0.9047, 0.6753], ["O", 0.5319, 0.6122, 0.6787], ["Si", 0.1597, 0.5512, 0.8816], ["N", 0.1632, 0.4373, 0.8576], ["Hf", 0.2881, 0.2722, 0.8761], ["Si", 0.289, 0.0456, 0.6591], ["Si", 0.6296, 0.7761, 0.8842], ["Hf", 0.1076, 0.2295, 0.671], ["O", 0.2533, 0.8182, 0.7319], ["O", 0.0221, 0.327, 0.6902], ["O", 0.4102, 0.8625, 0.7777], ["O", 0.9912, 0.2941, 0.9176], ["Si", 0.644, 0.6692, 0.9482], ["O", 0.6706, 0.3725, 0.644], ["O", 0.6003, 0.5676, 0.7348], ["O", 0.2161, 0.3707, 0.6396], ["O", 0.5983, 0.6581, 0.817], ["O", 0.787, 0.5088, 0.914], ["O", 0.2086, 0.1125, 0.676], ["Si", 0.0901, 0.4235, 0.9388], ["Hf", 0.235, 0.2528, 0.7768], ["Si", 0.6942, 0.3481, 0.9257], ["O", 0.7305, 0.4936, 0.6983], ["O", 0.5875, 0.1422, 0.7781], ["Si", 0.0829, 0.7679, 0.8203], ["O", 0.7856, 0.8284, 0.6871], ["N", 0.6855, 0.752, 0.9164], ["Si", 0.5281, 0.9961, 0.7954], ["O", 0.3674, 0.6377, 0.6435], ["O", 0.4029, 0.1488, 0.6368], ["O", 0.2848, 0.704, 0.8701], ["O", 0.0886, 0.136, 0.8703], ["O", 0.6357, 0.7986, 0.966], ["Hf", 0.6754, 0.0041, 0.7056], ["O", 0.3415, 0.5861, 0.8178], ["Si", 0.4015, 0.8403, 0.7435], ["O", 0.0673, 0.7997, 0.6939], ["O", 0.2028, 0.247, 0.8183], ["O", 0.4473, 0.0125, 0.8224], ["Si", 0.222, 0.827, 0.6984]]}, "structure_after_r2scan": {"lattice_angstrom": [[9.567, 5.524, 0.0], [-9.567, 5.524, 0.0], [0.0, 0.0, 46.546]], "sites_fractional": [["Ga", 0.0014, 0.5, 0.598], ["Ga", 0.1691, 0.8437, 0.6052], ["Ga", 0.0025, 0.0055, 0.6051], ["Ga", 0.1766, 0.339, 0.6011], ["Ga", 0.3426, 0.6708, 0.6026], ["Ga", 0.3432, 0.168, 0.6015], ["Ga", 0.5017, 0.4971, 0.5988], ["Ga", 0.6718, 0.8304, 0.6], ["Ga", 0.4905, 0.9882, 0.6026], ["Ga", 0.6621, 0.3328, 0.6061], ["Ga", 0.8285, 0.6656, 0.6075], ["Ga", 0.8385, 0.1711, 0.6052], ["N", 0.1698, 0.6711, 0.592], ["N", 0.332, 0.9966, 0.5872], ["N", 0.1722, 0.1677, 0.5898], ["N", 0.3365, 0.5051, 0.5869], ["N", 0.5065, 0.832, 0.5873], ["N", 0.5049, 0.3314, 0.587], ["N", 0.6714, 0.6626, 0.5875], ["N", 0.8374, 0.006, 0.5897], ["N", 0.6646, 0.1636, 0.5928], ["N", 0.8343, 0.5009, 0.5908], ["N", 0.9953, 0.8324, 0.5913], ["N", 0.0053, 0.3354, 0.5886], ["Ga", 0.1685, 0.6693, 0.5475], ["Ga", 0.3329, 0.9994, 0.5465], ["Ga", 0.1673, 0.1658, 0.5475], ["Ga", 0.3338, 0.5009, 0.546], ["Ga", 0.5011, 0.8334, 0.5463], ["Ga", 0.5007, 0.3323, 0.5463], ["Ga", 0.6682, 0.6662, 0.5465], ["Ga", 0.8346, 0.0015, 0.5476], ["Ga", 0.666, 0.1663, 0.5488], ["Ga", 0.8313, 0.5008, 0.5478], ["Ga", 0.9982, 0.8327, 0.5487], ["Ga", 0.0004, 0.3324, 0.5465], ["N", 0.0, 0.5, 0.5332], ["N", 0.1667, 0.8333, 0.5332], ["N", 0.0, 0.0, 0.5332], ["N", 0.1667, 0.3333, 0.5332], ["N", 0.3333, 0.6667, 0.5332], ["N", 0.3333, 0.1667, 0.5332], ["N", 0.5, 0.5, 0.5332], ["N", 0.6667, 0.8333, 0.5332], ["N", 0.5, 0.0, 0.5332], ["N", 0.6667, 0.3333, 0.5332], ["N", 0.8333, 0.6667, 0.5332], ["N", 0.8333, 0.1667, 0.5332], ["Ga", 0.0, 0.5, 0.4912], ["Ga", 0.1667, 0.8333, 0.4912], ["Ga", 0.0, 0.0, 0.4912], ["Ga", 0.1667, 0.3333, 0.4912], ["Ga", 0.3333, 0.6667, 0.4912], ["Ga", 0.3333, 0.1667, 0.4912], ["Ga", 0.5, 0.5, 0.4912], ["Ga", 0.6667, 0.8333, 0.4912], ["Ga", 0.5, 0.0, 0.4912], ["Ga", 0.6667, 0.3333, 0.4912], ["Ga", 0.8333, 0.6667, 0.4912], ["Ga", 0.8333, 0.1667, 0.4912], ["N", 0.1667, 0.6667, 0.4774], ["N", 0.3333, 1.0, 0.4774], ["N", 0.1667, 0.1667, 0.4774], ["N", 0.3333, 0.5, 0.4774], ["N", 0.5, 0.8333, 0.4774], ["N", 0.5, 0.3333, 0.4774], ["N", 0.6667, 0.6667, 0.4774], ["N", 0.8333, 1.0, 0.4774], ["N", 0.6667, 0.1667, 0.4774], ["N", 0.8333, 0.5, 0.4774], ["N", 0.0, 0.8333, 0.4774], ["N", 1.0, 0.3333, 0.4774], ["Ga", 0.1667, 0.6667, 0.4354], ["Ga", 0.3333, 1.0, 0.4354], ["Ga", 0.1667, 0.1667, 0.4354], ["Ga", 0.3333, 0.5, 0.4354], ["Ga", 0.5, 0.8333, 0.4354], ["Ga", 0.5, 0.3333, 0.4354], ["Ga", 0.6667, 0.6667, 0.4354], ["Ga", 0.8333, 1.0, 0.4354], ["Ga", 0.6667, 0.1667, 0.4354], ["Ga", 0.8333, 0.5, 0.4354], ["Ga", 0.0, 0.8333, 0.4354], ["Ga", 1.0, 0.3333, 0.4354], ["N", 0.0, 0.5, 0.4216], ["N", 0.1667, 0.8333, 0.4216], ["N", 0.0, 0.0, 0.4216], ["N", 0.1667, 0.3333, 0.4216], ["N", 0.3333, 0.6667, 0.4216], ["N", 0.3333, 0.1667, 0.4216], ["N", 0.5, 0.5, 0.4216], ["N", 0.6667, 0.8333, 0.4216], ["N", 0.5, 0.0, 0.4216], ["N", 0.6667, 0.3333, 0.4216], ["N", 0.8333, 0.6667, 0.4216], ["N", 0.8333, 0.1667, 0.4216], ["Ga", 0.0, 0.5, 0.3796], ["Ga", 0.1667, 0.8333, 0.3796], ["Ga", 0.0, 0.0, 0.3796], ["Ga", 0.1667, 0.3333, 0.3796], ["Ga", 0.3333, 0.6667, 0.3796], ["Ga", 0.3333, 0.1667, 0.3796], ["Ga", 0.5, 0.5, 0.3796], ["Ga", 0.6667, 0.8333, 0.3796], ["Ga", 0.5, 0.0, 0.3796], ["Ga", 0.6667, 0.3333, 0.3796], ["Ga", 0.8333, 0.6667, 0.3796], ["Ga", 0.8333, 0.1667, 0.3796], ["N", 0.1667, 0.6667, 0.3659], ["N", 0.3333, 1.0, 0.3659], ["N", 0.1667, 0.1667, 0.3659], ["N", 0.3333, 0.5, 0.3659], ["N", 0.5, 0.8333, 0.3659], ["N", 0.5, 0.3333, 0.3659], ["N", 0.6667, 0.6667, 0.3659], ["N", 0.8333, 1.0, 0.3659], ["N", 0.6667, 0.1667, 0.3659], ["N", 0.8333, 0.5, 0.3659], ["N", 0.0, 0.8333, 0.3659], ["N", 1.0, 0.3333, 0.3659], ["H", 0.3333, 1.0, 0.3439], ["H", 0.1667, 0.1667, 0.3439], ["H", 0.3333, 0.5, 0.3439], ["H", 0.5, 0.8333, 0.3439], ["H", 0.6667, 0.6667, 0.3439], ["H", 0.6667, 0.1667, 0.3439], ["H", 0.8333, 0.5, 0.3439], ["H", 0.0, 0.8333, 0.3439], ["H", 1.0, 0.3333, 0.3439], ["Ga", 0.9976, 0.4959, 0.998], ["Ga", 0.1578, 0.8306, 0.9979], ["Ga", 0.9961, 0.9968, 0.9984], ["Ga", 0.1634, 0.3388, 0.9984], ["Ga", 0.3366, 0.6835, 0.002], ["Ga", 0.3323, 0.1765, 0.9959], ["Ga", 0.4971, 0.5026, 0.0021], ["Ga", 0.664, 0.8307, 0.0052], ["Ga", 0.4882, 0.9888, 0.0018], ["Ga", 0.6677, 0.3335, 0.9979], ["Ga", 0.8236, 0.6607, 0.0005], ["Ga", 0.8251, 0.1619, 0.0006], ["N", 0.1614, 0.666, 0.0133], ["N", 0.326, 0.005, 0.0119], ["N", 0.1624, 0.1682, 0.0115], ["N", 0.3324, 0.508, 0.0134], ["N", 0.5038, 0.8358, 0.0179], ["N", 0.5011, 0.3365, 0.0127], ["N", 0.6614, 0.6625, 0.0162], ["N", 0.8343, 0.9982, 0.0145], ["N", 0.6567, 0.1619, 0.0131], ["N", 0.8337, 0.4984, 0.0131], ["N", 0.994, 0.8312, 0.0131], ["N", 0.9943, 0.3293, 0.0134], ["Ga", 0.1649, 0.6663, 0.0554], ["Ga", 0.3314, 0.0013, 0.0547], ["Ga", 0.1662, 0.1667, 0.0544], ["Ga", 0.3331, 0.5012, 0.0557], ["Ga", 0.5002, 0.8336, 0.0582], ["Ga", 0.5004, 0.3329, 0.055], ["Ga", 0.6662, 0.6655, 0.0572], ["Ga", 0.835, 0.0007, 0.0562], ["Ga", 0.6651, 0.1662, 0.0553], ["Ga", 0.8338, 0.4995, 0.0551], ["Ga", 0.9995, 0.8334, 0.0552], ["Ga", 0.9997, 0.3333, 0.0552], ["N", 0.0, 0.5, 0.0695], ["N", 0.1667, 0.8333, 0.0695], ["N", 0.0, 0.0, 0.0695], ["N", 0.1667, 0.3333, 0.0695], ["N", 0.3333, 0.6667, 0.0695], ["N", 0.3333, 0.1667, 0.0695], ["N", 0.5, 0.5, 0.0695], ["N", 0.6667, 0.8333, 0.0695], ["N", 0.5, 0.0, 0.0695], ["N", 0.6667, 0.3333, 0.0695], ["N", 0.8333, 0.6667, 0.0695], ["N", 0.8333, 0.1667, 0.0695], ["Ga", 0.0, 0.5, 0.1116], ["Ga", 0.1667, 0.8333, 0.1116], ["Ga", 0.0, 0.0, 0.1116], ["Ga", 0.1667, 0.3333, 0.1116], ["Ga", 0.3333, 0.6667, 0.1116], ["Ga", 0.3333, 0.1667, 0.1116], ["Ga", 0.5, 0.5, 0.1116], ["Ga", 0.6667, 0.8333, 0.1116], ["Ga", 0.5, 0.0, 0.1116], ["Ga", 0.6667, 0.3333, 0.1116], ["Ga", 0.8333, 0.6667, 0.1116], ["Ga", 0.8333, 0.1667, 0.1116], ["N", 0.1667, 0.6667, 0.1253], ["N", 0.3333, 1.0, 0.1253], ["N", 0.1667, 0.1667, 0.1253], ["N", 0.3333, 0.5, 0.1253], ["N", 0.5, 0.8333, 0.1253], ["N", 0.5, 0.3333, 0.1253], ["N", 0.6667, 0.6667, 0.1253], ["N", 0.8333, 1.0, 0.1253], ["N", 0.6667, 0.1667, 0.1253], ["N", 0.8333, 0.5, 0.1253], ["N", 0.0, 0.8333, 0.1253], ["N", 1.0, 0.3333, 0.1253], ["Ga", 0.1667, 0.6667, 0.1674], ["Ga", 0.3333, 1.0, 0.1674], ["Ga", 0.1667, 0.1667, 0.1674], ["Ga", 0.3333, 0.5, 0.1674], ["Ga", 0.5, 0.8333, 0.1674], ["Ga", 0.5, 0.3333, 0.1674], ["Ga", 0.6667, 0.6667, 0.1674], ["Ga", 0.8333, 1.0, 0.1674], ["Ga", 0.6667, 0.1667, 0.1674], ["Ga", 0.8333, 0.5, 0.1674], ["Ga", 0.0, 0.8333, 0.1674], ["Ga", 1.0, 0.3333, 0.1674], ["N", 0.0, 0.5, 0.1811], ["N", 0.1667, 0.8333, 0.1811], ["N", 0.0, 0.0, 0.1811], ["N", 0.1667, 0.3333, 0.1811], ["N", 0.3333, 0.6667, 0.1811], ["N", 0.3333, 0.1667, 0.1811], ["N", 0.5, 0.5, 0.1811], ["N", 0.6667, 0.8333, 0.1811], ["N", 0.5, 0.0, 0.1811], ["N", 0.6667, 0.3333, 0.1811], ["N", 0.8333, 0.6667, 0.1811], ["N", 0.8333, 0.1667, 0.1811], ["Ga", 0.0, 0.5, 0.2232], ["Ga", 0.1667, 0.8333, 0.2232], ["Ga", 0.0, 0.0, 0.2232], ["Ga", 0.1667, 0.3333, 0.2232], ["Ga", 0.3333, 0.6667, 0.2232], ["Ga", 0.3333, 0.1667, 0.2232], ["Ga", 0.5, 0.5, 0.2232], ["Ga", 0.6667, 0.8333, 0.2232], ["Ga", 0.5, 0.0, 0.2232], ["Ga", 0.6667, 0.3333, 0.2232], ["Ga", 0.8333, 0.6667, 0.2232], ["Ga", 0.8333, 0.1667, 0.2232], ["N", 0.1667, 0.6667, 0.2369], ["N", 0.3333, 1.0, 0.2369], ["N", 0.1667, 0.1667, 0.2369], ["N", 0.3333, 0.5, 0.2369], ["N", 0.5, 0.8333, 0.2369], ["N", 0.5, 0.3333, 0.2369], ["N", 0.6667, 0.6667, 0.2369], ["N", 0.8333, 1.0, 0.2369], ["N", 0.6667, 0.1667, 0.2369], ["N", 0.8333, 0.5, 0.2369], ["N", 0.0, 0.8333, 0.2369], ["N", 1.0, 0.3333, 0.2369], ["H", 0.3333, 1.0, 0.2589], ["H", 0.1667, 0.1667, 0.2589], ["H", 0.3333, 0.5, 0.2589], ["H", 0.5, 0.8333, 0.2589], ["H", 0.6667, 0.6667, 0.2589], ["H", 0.6667, 0.1667, 0.2589], ["H", 0.8333, 0.5, 0.2589], ["H", 0.0, 0.8333, 0.2589], ["H", 1.0, 0.3333, 0.2589], ["O", 0.6911, 0.4345, 0.8561], ["N", 0.1998, 0.3871, 0.9591], ["O", 0.6446, 0.3565, 0.7487], ["N", 0.8078, 0.6564, 0.6508], ["Si", 0.3958, 0.1744, 0.929], ["O", 0.0725, 0.3858, 0.8065], ["Si", 0.3993, 0.782, 0.6607], ["Si", 0.8884, 0.2994, 0.6726], ["O", 0.0597, 0.781, 0.7859], ["O", 0.4008, 0.977, 0.876], ["O", 0.7527, 0.2596, 0.9075], ["O", 0.906, 0.4548, 0.666], ["O", 0.8144, 0.0497, 0.9031], ["O", 0.2883, 0.1292, 0.902], ["Si", 0.8615, 0.2117, 0.8964], ["O", 0.1916, 0.5431, 0.9154], ["Si", 0.3835, 0.493, 0.6572], ["Si", 0.5519, 0.2544, 0.7744], ["O", 0.7976, 0.9832, 0.739], ["O", 0.9978, 0.0376, 0.6443], ["O", 0.4497, 0.4191, 0.8429], ["O", 0.669, 0.7963, 0.6376], ["O", 0.0613, 0.1295, 0.7592], ["Hf", 0.0082, 0.9297, 0.8578], ["Si", 0.338, 0.3822, 0.9447], ["O", 0.9841, 0.8833, 0.7389], ["O", 0.7924, 0.1098, 0.9634], ["Si", 0.4043, 0.8411, 0.8871], ["Hf", 0.869, 0.5843, 0.8741], ["Si", 0.9348, 0.7658, 0.7645], ["O", 0.5101, 0.6356, 0.8685], ["O", 0.8598, 0.6139, 0.7488], ["O", 0.753, 0.1795, 0.6895], ["Si", 0.7778, 0.4922, 0.6651], ["O", 0.9955, 0.0618, 0.7026], ["O", 0.5626, 0.8698, 0.8853], ["Si", 0.7142, 0.5072, 0.7328], ["O", 0.0181, 0.5459, 0.8768], ["O", 0.8996, 0.2273, 0.6424], ["Hf", 0.0313, 0.2332, 0.8355], ["Si", 0.5521, 0.35, 0.8375], ["O", 0.7005, 0.3357, 0.9598], ["N", 0.1401, 0.8206, 0.9561], ["O", 0.4215, 0.6997, 0.7344], ["O", 0.4059, 0.0458, 0.9437], ["O", 0.6598, 0.9615, 0.8048], ["O", 0.5439, 0.2948, 0.9154], ["O", 0.3187, 0.4094, 0.7542], ["Hf", 0.7942, 0.9689, 0.9405], ["O", 0.5427, 0.8619, 0.6775], ["O", 0.3845, 0.8396, 0.9731], ["O", 0.3852, 0.1878, 0.7702], ["O", 0.3072, 0.4071, 0.6876], ["Si", 0.3602, 0.0209, 0.846], ["O", 0.3429, 0.3926, 0.91], ["Hf", 0.9566, 0.7799, 0.937], ["O", 0.8868, 0.2278, 0.8623], ["Si", 0.9556, 0.0154, 0.7367], ["Si", 0.3095, 0.8758, 0.9465], ["N", 0.1864, 0.9266, 0.838], ["O", 0.4804, 0.4624, 0.6365], ["O", 0.0119, 0.4771, 0.9592], ["Si", 0.4734, 0.5783, 0.8358], ["O", 0.9615, 0.9583, 0.9558], ["O", 0.5398, 0.9719, 0.7295], ["O", 0.3894, 0.8682, 0.6335], ["Si", 0.6875, 0.7123, 0.6635], ["O", 0.1446, 0.6492, 0.8211], ["O", 0.3465, 0.814, 0.9194], ["O", 0.3419, 0.9738, 0.6846], ["O", 0.2603, 0.7156, 0.6807], ["N", 0.3463, 0.2408, 0.9569], ["N", 0.7854, 0.661, 0.9613], ["O", 0.424, 0.1955, 0.8503], ["O", 0.946, 0.7191, 0.838], ["O", 0.4935, 0.5268, 0.9578], ["O", 0.771, 0.8324, 0.8601], ["O", 0.1547, 0.9078, 0.6421], ["O", 0.9451, 0.0133, 0.8259], ["Si", 0.1845, 0.5227, 0.8245], ["O", 0.8319, 0.7982, 0.7829], ["Hf", 0.7519, 0.8543, 0.8133], ["O", 0.5876, 0.3432, 0.8046], ["O", 0.9675, 0.7926, 0.8933], ["Hf", 0.4267, 0.534, 0.7233], ["Hf", 0.9897, 0.8986, 0.6763], ["O", 0.5335, 0.6066, 0.6789], ["Si", 0.1672, 0.5488, 0.8814], ["N", 0.1741, 0.4354, 0.8577], ["Hf", 0.2944, 0.274, 0.8752], ["Si", 0.2881, 0.0391, 0.66], ["Si", 0.6392, 0.7746, 0.8833], ["Hf", 0.1104, 0.2241, 0.6719], ["O", 0.2627, 0.8168, 0.7322], ["O", 0.025, 0.3233, 0.6901], ["O", 0.4186, 0.8594, 0.7778], ["O", 0.9978, 0.2951, 0.9172], ["Si", 0.6468, 0.6699, 0.9479], ["O", 0.6702, 0.37, 0.6441], ["O", 0.6076, 0.5659, 0.7351], ["O", 0.2176, 0.3645, 0.6399], ["O", 0.6079, 0.655, 0.8162], ["O", 0.8024, 0.5182, 0.9144], ["O", 0.2042, 0.0998, 0.678], ["Si", 0.0939, 0.4243, 0.9387], ["Hf", 0.2426, 0.2424, 0.7775], ["Si", 0.7059, 0.3552, 0.9257], ["O", 0.7339, 0.488, 0.6986], ["O", 0.5994, 0.1388, 0.7782], ["Si", 0.0943, 0.7666, 0.8195], ["O", 0.7832, 0.8289, 0.6876], ["N", 0.6935, 0.752, 0.9159], ["Si", 0.5377, 0.9922, 0.7953], ["O", 0.3683, 0.6323, 0.6437], ["O", 0.3982, 0.1476, 0.6377], ["O", 0.292, 0.7026, 0.8704], ["O", 0.0954, 0.1339, 0.87], ["O", 0.6397, 0.8008, 0.9655], ["Hf", 0.688, 0.9908, 0.7051], ["O", 0.3509, 0.5841, 0.8176], ["Si", 0.4101, 0.8347, 0.7435], ["O", 0.0711, 0.7933, 0.6943], ["O", 0.212, 0.2446, 0.8189], ["O", 0.4592, 0.0088, 0.8228], ["Si", 0.2267, 0.8222, 0.6989]]}, "definitions": "The barrier for holes is the channel's valence edge less the insulator's, and that for electrons is the insulator's conduction edge less the channel's. By our own rule, the glass's valence edge passes over one filled level for every 20 anions, which in oxides usually puts it 0.2 to 0.7 eV under the highest, and with nitrogen can put it further. Its conduction edge passes over up to as many empty levels that are spread over fewer than ten atoms.", "run_times": ["r²SCAN and HSE06 on the channel's crystal (4 atoms): 11 s on 16 vCPUs (Intel Xeon).", "melt, quench and vibrations of the glass with PET-MAD, 6 runs (116 atoms): 943 to 2,788 s each on 4 vCPUs (AMD EPYC, Intel Xeon).", "r²SCAN relaxation of the glass in the DFT code, 6 runs (116 atoms): 164 to 532 s each on 16 vCPUs (AMD EPYC, Intel Xeon).", "levels of the glass in the DFT code, once with HSE06 and twice with dielectric-dependent PBE0, 6 runs (116 atoms): 365 to 622 s each on 16 vCPUs (AMD EPYC, Intel Xeon).", "melt and quench of the insulator on the channel with PET-MAD, 10 runs (293 atoms): 816 to 1,824 s each on 16 vCPUs (AMD EPYC, Intel Xeon).", "r²SCAN relaxation of the stack in the DFT code, 10 runs (383 atoms): 462 to 1,471 s each on 16 vCPUs (Intel Xeon)."]}